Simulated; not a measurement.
{"formula": "Zr2V12P7", "space_group": "P-6", "property": "relaxed structure and formation energy", "method": {"name": "r²SCAN", "program": "dft", "known_error": "On magnetic metals in our tests, it missed measured formation enthalpies by 0.08 eV per atom and volumes by 2% on average. Its competing phases and elements may have used any of our builds. Put on one zero, their energies agreed within 0.13 meV per atom in nine of ten, but about one magnetic run in fifty ended in another state."}, "notes": ["A learned potential took the relaxation's first steps, and DFT finished it. No distortion of lower symmetry was looked for, except any that an order of spins or orbitals brings, so the crystal may be unstable against one.", "The hull is built from a list of measured and predicted phases of these elements, in the same method. Most of those were relaxed by a learned potential and then loosely by DFT, which in a few left the potential's cell as it was.", "In our tests the cohesive energies of 22 transition metals missed by 0.4 eV per atom on average, and a compound carries its elements' errors in proportion.", "The states at the Fermi level are averaged over about 0.1 eV.", "A label such as Zr1 counts that element's sites, in the structure's order.", "The formation energy is relative to ω-Zr (lower in r²SCAN than its usual form), bcc V and black P (measured enthalpies usually start from red P or else from white P, which lies higher).", "Our list of phases has no other structure of this formula, so none was compared."], "caution": "Some of these results are doubtful; see the notes after them.", "structure": {"cell": {"a": 9.94, "c": 3.291}, "sites": [["Zr", "1a", 0, 0, 0], ["Zr", "1d", "1/3", "2/3", 0.5], ["V", "3j", 0.102, 0.3811, 0], ["V", "3j", 0.3899, 0.2237, 0], ["V", "3k", 0.0551, 0.7647, 0.5], ["V", "3k", 0.5364, 0.1232, 0.5], ["P", "1e", "2/3", "1/3", 0], ["P", "3j", 0.0843, 0.6089, 0], ["P", "3k", 0.2386, 0.0421, 0.5]], "relaxed_in": "r²SCAN", "before_relaxation": {"source": "a guess, made by putting other elements into another crystal's structure, and relaxing or resizing it with learned potentials", "space_group": "P-6", "cell": {"a": 9.897, "c": 3.317}, "sites": [["Zr", "1a", 0, 0, 0], ["Zr", "1d", "1/3", "2/3", 0.5], ["V", "3j", 0.1045, 0.3814, 0], ["V", "3j", 0.3886, 0.2217, 0], ["V", "3k", 0.0528, 0.7636, 0.5], ["V", "3k", 0.534, 0.1214, 0.5], ["P", "1e", "2/3", "1/3", 0], ["P", "3j", 0.0848, 0.6083, 0], ["P", "3k", 0.2364, 0.0403, 0.5]]}}, "values": {"formation_energy_eV_per_atom": -0.976, "energy_above_hull_meV_per_atom": 0, "cohesive_energy_eV_per_atom": 5.32, "band_gap_eV": 0.0, "states_at_fermi_level_per_eV_per_atom": 0.52, "unenhanced_sommerfeld_coefficient_mJ_per_K2_per_mol_of_atoms": 1.21, "density_g_per_cm3": 5.96, "volume_Å3_per_atom": 13.41, "magnetic_order": "ferrimagnetic", "kind_of_order_is_decided_in_this_method": false, "net_moment_μB_per_formula_unit": 0.66, "dimensions_of_bonding": 3, "is_polar": false, "nearest_neighbours_Å": {"V–P": 2.34, "Zr–P": 2.74}, "neighbours": {"Zr1": "6 P at 2.74 Å, 12 V (6 at 3.12, 3 at 3.37 and 3 at 3.40 Å) and 2 Zr at 3.29 Å [ZrP₆ trigonal prism]", "Zr2": "6 P at 2.78 Å, 9 V (6 at 3.09 and 3 at 3.36 Å) and 2 Zr at 3.29 Å [ZrP₆ trigonal prism]", "V1": "4 P (2 at 2.34, 1 at 2.36 and 1 at 2.54 Å), 7 V (2 at 2.54, 3 at 2.85 to 2.92 and 2 at 3.29 Å) and 3 Zr (2 at 3.09 and 1 at 3.40 Å) [VP₄ tetrahedron, angles 89 to 116°]", "V2": "4 P (2 at 2.35, 1 at 2.40 and 1 at 2.49 Å), 7 V at 2.55 to 2.85 Å and 1 Zr at 3.37 Å [VP₄ tetrahedron, angles 89 to 120°; 2 more V at 3.29 Å]", "V3": "4 P (2 at 2.37, 1 at 2.43 and 1 at 2.48 Å), 7 V (4 at 2.54 to 2.55 and 3 at 3.03 to 3.29 Å) and 3 Zr (2 at 3.12 and 1 at 3.36 Å)", "V4": "5 P (2 at 2.46, 2 at 2.60 and 1 at 2.65 Å) and 11 V at 2.70 to 3.29 Å", "P1": "9 V (3 at 2.40 and 6 at 2.46 Å) [PV₉ tricapped trigonal prism]", "P2": "7 V at 2.36 to 2.60 Å and 2 Zr at 2.78 Å", "P3": "7 V at 2.34 to 2.65 Å and 2 Zr at 2.74 Å"}, "lowest_mixture_of_other_formulas": [{"formula": "ZrV5P3", "space_group": "P2_1/m", "share_of_atoms": 0.857, "formation_energy_eV_per_atom": -0.99, "structure_is_by_analogy": true}, {"formula": "V2P", "space_group": "Pnma", "share_of_atoms": 0.143, "formation_energy_eV_per_atom": -0.871, "structure_is_from": "the Materials Project"}], "energy_above_that_mixture_meV_per_atom": -3}, "notes_on_the_results": {"notes": ["Through its 6 P, each Zr shares faces with 2 Zr, edges with 12 V, and corners with 18 V. Through their 4 P, V1 and V3 each share edges with 3 Zr and 5 V, and corners with 2 Zr and 14 V (V–P–V 88 to 139°). Through its 4 P, V2 shares edges with 1 Zr and 7 V, and corners with 4 Zr and 12 V (V–P–V 89 to 138°). Through its 5 P, V4 shares edges with 1 Zr and 11 V, and corners with 4 Zr and 12 V (V–P–V 105 to 138°).", "The relaxed crystal is itself among the listed phases, one built by analogy with a form of U₂Mn₁₂P₇.", "The magnetic order is undecided, since the lowest states are too close to rank with confidence. DFT often gives a metal weak moments that the real one lacks, so this one's may not be real."]}, "run_times": {"relaxation_and_ground_state": ["The learned potential PET-OMat, first guess at the structure, which DFT may not use (21 atoms): 12 s on 4 vCPUs (AMD EPYC).", "r²SCAN single point, 2 runs (21 atoms, 63 k-points, spin-polarised): 2.4 to 3.4 min each on 4 vCPUs (AMD EPYC).", "r²SCAN single point, 24 runs (21 atoms, 176 k-points, spin-polarised, light settings): 82 s to 8.0 min each on 16 vCPUs (AMD EPYC), summing to 88 min.", "r²SCAN relaxation, 3 runs (21 atoms): from 19 s (176 k-points, 6 steps) to 70 s (375 k-points, spin-polarised, 5 steps) on 16 vCPUs (AMD EPYC), summing to 1.8 min.", "r²SCAN single point, 2 runs (21 atoms, light settings): 23 s (176 k-points) and 25 s (192 k-points) on 4 vCPUs (AMD EPYC).", "r²SCAN single point, 58 runs: from 17 s to 81 s (both of those: 21 atoms, 176 k-points, spin-polarised, light settings) on 16 vCPUs (AMD EPYC), summing to 51 min.", "r²SCAN single point with band energies (21 atoms, 375 k-points, bands at 127 k-points, spin-polarised): 97 s on 16 vCPUs (AMD EPYC).", "Together these used 38 vCPU-hours."]}}